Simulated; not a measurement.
{"formula": "NaFeO2", "space_group": "Pna2_1", "property": "relaxed structure and ground state", "method": {"name": "PBE+D3", "program": "dft", "in_general": "The crystal is relaxed with density functional theory in a plane-wave PAW code, using PBE+D3, with spin. That is PBE, a GGA functional, with the D3(BJ) correction for dispersion forces. DFT starts from a learned potential's guess (PET-MAD or PET-OMat) where that lies near the starting structure, and from the starting structure too where the guess goes far. A few collinear magnetic orders are tried wherever a moment survives, and the relaxation keeps the starting symmetry unless such an order lowers it. All this is at 0 K, for perfectly ordered crystals, without zero-point energy, spin–orbit coupling or a Hubbard U."}, "values": {"volume_Å3_per_atom": 13.46, "density_g_per_cm3": 3.42, "formation_energy_eV_per_atom": -1.549, "band_gap_eV": 1.57, "least_direct_gap_eV": 1.59, "magnetic_order": "antiferromagnetic", "net_spin_moment_μB_per_formula_unit": 0.0, "largest_atomic_spin_moment_μB": 3.21}, "structure": {"cell": {"a": 5.668, "b": 7.029, "c": 5.404}, "sites": [["Na", "4a", 0.079, 0.1227, 0], ["Fe", "4a", 0.0687, 0.6273, 0.0113], ["O", "4a", 0.0436, 0.5872, 0.3495], ["O", "4a", 0.1151, 0.1618, 0.429]], "relaxed_in": "PBE+D3", "starting_structure": "a measured one from the Crystallography Open Database", "before_relaxation": {"space_group": "Pna2_1", "cell": {"a": 5.672, "b": 7.136, "c": 5.377}, "sites": [["Na", "4a", 0.084, 0.151, 0], ["Fe", "4a", 0.062, 0.63, 0.011], ["O", "4a", 0.043, 0.584, 0.35], ["O", "4a", 0.12, 0.153, 0.438]]}}, "measured": ["Measured at an unlisted temperature: a = 5.672 Å, b = 7.136 Å and c = 5.377 Å (Bertaut et al., Journal de physique, 1964; COD 1008191). The relaxed volume is 1.1% smaller. In the measured cell, the relaxed fractional coordinates put every atom within 0.21 Å of its measured place."], "notes_on_the_results": {"notes": ["Relaxed NaFeO₂: space group Pna2_1, 16 atoms in the primitive cell, 13.46 Å³ per atom, 3.42 g/cm³", "Neighbours: Na has 4 O (2 at 2.30, 1 at 2.31 and 1 at 2.34 Å) [NaO₄ tetrahedron, angles 105 to 124°; 1 more O at 3.10 Å]. Fe has 4 O (1 at 1.85, 2 at 1.86 and 1 at 1.87 Å) [FeO₄ tetrahedron]. O1 has 2 Fe at 1.85 and 1.86 Å (128° apart) and 2 Na at 2.30 Å. O2 has 2 Fe at 1.86 and 1.87 Å (126° apart) and 2 Na at 2.31 and 2.34 Å. The shortest Na–Fe distance is 3.28 Å, Fe–Fe 3.32 Å and Na–Na 3.33 Å.", "DFT ends in this structure both from the starting structure and from a learned potential's guess.", "Formation energy: −1.549 eV per atom, from bcc Na (space group Im-3m), ferromagnetic bcc Fe (space group Im-3m) and O₂ molecules.", "Magnetism: antiferromagnetic, with no net moment. Spins are opposed in all of the Fe–Fe pairs at 3.32 Å and in all at 3.33 Å. The spins form alternating (010) layers, 1.8 Å apart. The moments within atomic spheres, whose radii are about 0.4 of each atom's shortest bond and so grow with it, are Fe ±3.21 μB.", "This is the lowest state found from 14 collinear starts. On the structure relaxed from parallel spins, rougher runs with fewer k-points give the states these energies in meV per Fe, by the share of Fe–Fe pairs that are opposed: this order (all at 3.34 Å, all at 3.37 Å and all at 6.12 Å), −562; all at 3.34 Å, half at 3.37 Å and half at 6.12 Å, −441; half at 3.34 Å, all at 3.37 Å and none at 6.12 Å, −438; half at 3.34 Å, all at 3.37 Å and all at 6.12 Å, −438; parallel, 0. With each relaxed and with the full k-points, this state lies 623 meV per Fe below parallel spins. The list leaves out further states, from −310 up.", "Band gap (PBE+D3): 1.57 eV, indirect, from the zone-boundary point k = (0, 0.5, 0.5) to the zone-boundary point k = (0.5, 0.5, 0.5). The least direct gap is 1.59 eV, at the zone-boundary point k = (0.5, 0.5, 0.5). Here k is in the reciprocal axes of the conventional cell."]}, "run_times": {"this_calculation": ["PBE+D3 single point, 12 runs (16 atoms): from 6 s (72 k-points, light settings) to 29 s (200 k-points, spin-polarised) on 4 vCPUs (AMD EPYC), summing to 3.1 min.", "PBE+D3 single point, 9 runs (spin-polarised): from 6 s (32 atoms, 32 k-points, light settings) to 68 s (16 atoms, 200 k-points) on 16 vCPUs, summing to 2.2 min.", "PBE+D3 relaxation, 3 runs (16 atoms, spin-polarised): from 8 s (48 k-points, 6 steps) to 14 s (72 k-points, 5 steps) on 16 vCPUs (AMD EPYC), summing to 32 s.", "PBE+D3 single point with band energies, 2 runs (16 atoms, 200 k-points, spin-polarised): 14 s (bands at 65 k-points) and 27 s (bands at 100 k-points) on 16 vCPUs.", "s-dftd3, D3 dispersion energies at several volumes (16 atoms): 1 s on 4 vCPUs (AMD EPYC).", "Together these used 67 vCPU-minutes."]}}